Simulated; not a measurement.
{"formula": "ZnGa2Se4", "space_group": "I-4", "property": "Seebeck coefficient against doping and temperature", "of": {"carriers": "holes"}, "method": {"name": "Boltzmann equation at a constant relaxation time, on HSE06's bands with spin–orbit coupling, as our own script fitted them to its levels and r²SCAN's", "program": "The DFT code and BoltzTraP2 26.3.1"}, "notes": ["BoltzTraP2 interpolated the bands from 269 k-points that symmetry leaves distinct, and misses further points near the edges by about 1 meV.", "Each mass is that of one parabolic band with as many holes and the same conductivity or Seebeck coefficient.", "The values without an axis are for grains of all orientations side by side.", "While one sign of carrier conducts, the coefficient depends on how the relaxation time changes with energy, and not on its length. The second set of values has scattering in proportion to the density of states, which in doped crystals missed measurements by more, nearly always falling short, and sometimes had the wrong sign.", "Doping only moves the Fermi level in the static crystal's bands, which is crude at 10²¹ per cm³. Phonon drag and polarons are left out, and whether the crystal can be so doped or so heated isn't calculated.", "The remaining notes are on the crystal's structure and ground state.", "The gap in r²SCAN is typically 20 to 30% too narrow, by our tests."], "caution": "Some of these results are doubtful; see the notes after them.", "structure": {"cell": {"a": 5.569, "c": 10.929}, "sites": [["Zn", "2a", 0, 0, 0], ["Ga", "2b", 0, 0, 0.5], ["Ga", "2c", 0, 0.5, 0.25], ["Se", "8g", 0.2362, 0.257, 0.6322]], "relaxed_in": "r²SCAN", "starting_structure": "a calculated one from the Materials Project"}, "values": {"net_doping_per_cm3": [1e+18, 1e+19, 1e+20, 1e+21], "seebeck_coefficient_microvolt_per_K": {"300 K": [524, 329, 154, 53], "600 K": [632, 435, 246, 102], "900 K": [699, 501, 307, 141]}, "seebeck_coefficient_with_scattering_by_density_of_states_microvolt_per_K": {"300 K": [435, 247, 99, 20], "600 K": [552, 355, 172, 44], "900 K": [615, 417, 226, 70]}, "seebeck_coefficient_by_axis_microvolt_per_K": {"a": {"300 K": [523, 328, 154, 53], "600 K": [632, 434, 245, 100], "900 K": [697, 499, 305, 137]}, "c": {"300 K": [526, 331, 154, 54], "600 K": [634, 436, 247, 105], "900 K": [702, 504, 311, 147]}}, "conductivity_over_relaxation_time_1e18_per_ohm_m_s": {"300 K": [0.035, 0.35, 3.4, 29], "600 K": [0.032, 0.32, 3.2, 28], "900 K": [0.03, 0.3, 2.9, 26]}, "conductivity_over_relaxation_time_by_axis_1e18_per_ohm_m_s": {"a": {"300 K": [0.035, 0.35, 3.4, 29], "600 K": [0.032, 0.32, 3.2, 28], "900 K": [0.03, 0.29, 2.9, 26]}, "c": {"300 K": [0.035, 0.35, 3.4, 29], "600 K": [0.032, 0.32, 3.2, 28], "900 K": [0.03, 0.3, 3.0, 27]}}, "fermi_level_below_the_valence_band_top_eV": {"300 K": [-0.08, -0.02, 0.06, 0.24], "600 K": [-0.23, -0.11, 0.02, 0.22], "900 K": [-0.41, -0.23, -0.05, 0.19]}, "conductivity_mass_in_electron_masses": {"300 K": [0.81, 0.81, 0.83, 0.98], "600 K": [0.87, 0.87, 0.89, 1.0], "900 K": [0.95, 0.95, 0.96, 1.1]}, "seebeck_mass_in_electron_masses": {"300 K": [1.3, 1.3, 1.4, 1.8], "600 K": [1.5, 1.5, 1.5, 1.8], "900 K": [1.6, 1.6, 1.7, 1.9]}, "highest_power_factor_over_relaxation_time_1e10_W_per_m_K2_s": {"300 K": 8.4, "600 K": 29, "900 K": 52}, "doping_at_that_power_factor_per_cm3": {"300 K": 2e+20, "600 K": 1e+21, "900 K": 1e+21}, "seebeck_coefficient_at_that_power_factor_microvolt_per_K": {"300 K": 107, "600 K": 102, "900 K": 141}, "gap_of_these_bands_eV": 2.38}, "ground_state": {"method": "r²SCAN", "program": "dft", "energy_above_hull_meV_per_atom": 0, "magnetic_order": "none"}, "notes_on_the_results": {"notes": ["The bands are r²SCAN's, corrected by a fit to HSE06's own levels at 37 k-points. Near the edges the fit misses a point that is left out of it by about 1 meV, on average.", "The bands have a gap of 2.38 eV, against a gap of 1.91 eV in r²SCAN with spin–orbit coupling.", "Within 0.3 eV of their top, the valence bands have maxima at Γ (one valley) and at Γ (one valley, 0.02 eV lower).", "The highest power factor is sought among the dopings of 10¹⁷ to 10²¹ per cm³ that give the coefficient the carriers' own sign, and leave the Fermi level within 0.5 eV of the gap. At 600 and 900 K it is still rising at one of those limits."], "on_the_method": {"known_error": "In our only tests with gaps over 1 eV in r²SCAN, on three oxides and TiCoSb, whose gaps reach 2.2 eV, it fell short of all 14 measured coefficients, typically by a third."}}, "run_times": {"this_property": ["r²SCAN+SOC single point with band energies, 3 runs (7 atoms, 4×4×4 k-mesh): from 18 s (bands at 39 k-points) to 35 s (bands at 131 k-points) on 16 vCPUs (AMD EPYC), summing to 84 s.", "r²SCAN+SOC single point with band energies, 3 runs (7 atoms, 4×4×4 k-mesh): from 23 s (bands at 3 k-points) to 26 s (bands at 6 k-points) on 4 vCPUs (AMD EPYC), summing to 74 s.", "Gaussian-process model of a hybrid's correction to the bands, 3 runs: 2 s each on 4 vCPUs (AMD EPYC), summing to 6 s.", "HSE06+SOC single point with band energies, 2 runs (7 atoms, 3×3×3 k-mesh, light settings): 1.7 min (bands at 13 k-points) and 2.7 min (bands at 18 k-points) on 16 vCPUs (AMD EPYC).", "BoltzTraP2, band interpolation and Boltzmann transport (7 atoms, 10 bands, 269 irreducible k-points): 18 s on 4 vCPUs (AMD EPYC).", "BoltzTraP2, band interpolation and search for valleys (7 atoms, 10 bands, 269 irreducible k-points): 13 s on 4 vCPUs (AMD EPYC).", "Together these used 1.7 vCPU-hours."]}}